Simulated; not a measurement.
{"material": "monolayer MoSe₂ on TiN(100)", "family": "contacts to monolayer semiconductors", "design": {"channel": "MoSe2", "contact": "TiN", "face": null}, "system": "monolayer MoSe₂ on TiN(100)", "channel": "MoSe₂", "contact": "TiN", "contact_structure": "rock salt", "contact_face": "(100)", "method": "One unstrained sheet on a slab of the contact, relaxed in r²SCAN+rVV10 by our DFT code, with 0.1 eV of Gaussian smearing, from a structure that the learned potential PET-MAD had chosen and relaxed. The free sheet's HSE06 band edges, with spin–orbit shifts from r²SCAN in VASP, are placed by the electrostatic potential at the sheet's innermost atoms. The values are the cells' weighted mean.", "check_against_measurements": {"summary": "Against published spectra of 18 monolayers on clean conductors (such as those of Bruix et al.), hole barriers were 0.20 eV off (root mean square, and 0.64 at worst), and the change from one channel to another 0.13 eV off, while three monolayer transistors' electron barriers (Xing et al. and Liu et al.) were 0.16 to 0.63 eV under the calculated ones. The change from one contact to another is much less sure: in those spectra it was 0.23 eV off, no better than predicting no change (0.20), and in devices, mostly of thicker flakes that were calculated as one sheet, it was 0.34 eV off against 0.42, a gain that rests on one laboratory's series, with only 5 of 14 large calculated changes measured at half their size or more. One more measured contact gave no result, as its relaxation didn't settle. A later comparison, with one spectrum each of MoSSe, WSSe, PtTe₂, phosphorene, arsenene and PbI₂ (such as that of Sakano et al.), was worse: their hole barriers were 0.38 eV off (0.73 for phosphorene), and a change of channel 0.41 eV, against 0.73 for predicting none. Beyond those, only the dichalcogenides of Mo and W, PtSe₂, InSe and GaSe were compared. The other properties, the metallic compounds and most of the other contacts weren't.", "properties": {"electron barrier": {"bar": "missed, with an error of 0.23 eV in a change of contact in spectra, against 0.20 for predicting no change, though it met the bar in devices and, over all the spectra, for a change of channel", "least_change_taken_as_resolved": "0.45 eV"}, "hole barrier": {"bar": "missed, with an error of 0.23 eV in a change of contact in spectra, against 0.20 for predicting no change, though it met the bar in devices and, over all the spectra, for a change of channel", "least_change_taken_as_resolved": "0.45 eV"}}, "failed": {"a barrier's change between two contacts, against spectra": "an error in a change of 0.23 eV, against a bar of 0.40 and 0.20 for predicting no change, though it beat that against devices"}}, "limits": "This is an ideal, clean and static contact to an undoped sheet, unlike a metal that is evaporated straight onto one. The free sheet's edges are moved rigidly, which leaves out the contact's screening of the gap and the mixing of their states. Barriers read from transistors can be far lower. Only pure Fe, Co and Ni have spin, and no charge density wave is looked for. The sheet can shift one thin slab's work function by up to about 0.3 eV.", "caution": "Some of these results are doubtful; see the notes after them.", "definitions": "The electron barrier is the sheet's conduction edge less the Fermi level, and the hole barrier the Fermi level less its valence edge. The spacing is between the two facing planes of atoms. The work of separation parts the two without letting either relax.", "free_sheet": {"structure": "2H", "lattice_A": [3.304, 3.304], "ionisation_energy_eV": 5.622, "electron_affinity_eV": 3.817}, "values": {"electron_barrier_eV": 0.214, "hole_barrier_eV": 1.591, "work_function_of_slab_underside_eV": 2.809, "vacuum_level_change_on_adding_sheet_eV": 1.227, "rigid_work_of_separation_J_per_m2": 0.874, "spacing_between_outer_planes_A": 2.887}, "cells": [{"contact_thickness": "5 planes", "contact_strains": [-0.0324, -0.0423], "area_A2": 66.16, "weight": 0.5, "values": {"electron_barrier_eV": 0.212, "hole_barrier_eV": 1.593, "work_function_of_slab_underside_eV": 2.784, "vacuum_level_change_on_adding_sheet_eV": 1.248, "rigid_work_of_separation_J_per_m2": 0.883, "spacing_between_outer_planes_A": 2.879}, "largest_force_eV_per_A": 0.012, "structure_from_learned_potential": {"cell_A": [[0.0, 5.722, 0.0], [-11.563, -2.861, 0.0], [0.0, 0.0, 29.079]], "symbols": ["Mo", "Se", "Se", "Mo", "Se", "Se", "Mo", "Se", "Se", "Mo", "Se", "Se", "Mo", "Se", "Se", "Mo", "Se", "Se", "Mo", "Se", "Se", "Ti", "Ti", "Ti", "Ti", "Ti", "Ti", "Ti", "Ti", "N", "N", "N", "N", "N", "N", "N", "N", "Ti", "Ti", "Ti", "Ti", "Ti", "Ti", "Ti", "Ti", "N", "N", "N", "N", "N", "N", "N", "N", "Ti", "Ti", "Ti", "Ti", "Ti", "Ti", "Ti", "Ti", "N", "N", "N", "N", "N", "N", "N", "N", "Ti", "Ti", "Ti", "Ti", "Ti", "Ti", "Ti", "Ti", "N", "N", "N", "N", "N", "N", "N", "N", "Ti", "Ti", "Ti", "Ti", "Ti", "Ti", "Ti", "Ti", "N", "N", "N", "N", "N", "N", "N", "N"], "positions_A": [[-10.104, 0.942, 20.415], [-10.104, 2.854, 22.071], [-10.102, 2.844, 18.786], [-6.806, 0.944, 20.41], [-6.796, 2.853, 22.069], [-6.786, 2.846, 18.776], [-8.449, 3.81, 20.413], [-8.453, 5.713, 22.078], [-8.463, 5.715, 18.76], [-3.504, 0.948, 20.408], [-3.494, 2.852, 22.071], [-3.474, 2.852, 18.763], [-5.142, 3.808, 20.408], [-5.152, 5.713, 22.07], [-5.169, 5.712, 18.764], [-0.195, 0.95, 20.414], [-0.193, 2.852, 22.079], [-0.182, 2.854, 18.76], [-1.839, 3.805, 20.411], [-1.85, 5.715, 22.069], [-1.856, 5.707, 18.778], [0.003, -0.001, 15.614], [-2.882, -0.001, 15.623], [-5.771, -0.001, 15.64], [-8.667, -0.0, 15.653], [-0.004, 2.861, 15.654], [-2.9, 2.86, 15.642], [-5.791, 2.86, 15.625], [-8.676, 2.86, 15.614], [-10.116, -1.427, 15.765], [-1.445, 1.434, 15.765], [-4.335, 1.431, 15.763], [-7.226, 1.428, 15.762], [-10.117, 1.427, 15.763], [-1.445, 4.289, 15.763], [-4.335, 4.291, 15.763], [-7.226, -1.428, 15.764], [-10.118, 1.43, 13.57], [-1.445, 4.292, 13.57], [-4.336, 4.292, 13.57], [-7.227, -1.43, 13.57], [-10.118, -1.43, 13.57], [-1.445, 1.43, 13.57], [-4.336, 1.43, 13.57], [-7.227, 1.43, 13.57], [-8.672, 2.861, 13.565], [-11.563, -2.861, 13.565], [-2.891, 0.0, 13.565], [-5.781, 0.0, 13.565], [-8.672, 0.0, 13.565], [-11.563, 0.0, 13.565], [-2.891, 2.861, 13.565], [-5.781, 2.861, 13.565], [-8.672, 0.0, 11.421], [-11.563, 0.0, 11.421], [-2.891, 2.861, 11.421], [-5.781, 2.861, 11.421], [-8.672, 2.861, 11.421], [-11.563, 2.861, 11.421], [-2.891, 0.0, 11.421], [-5.781, 0.0, 11.421], [-7.227, 1.43, 11.41], [-10.118, 1.43, 11.41], [-1.445, 4.292, 11.41], [-4.336, 4.292, 11.41], [-7.227, -1.43, 11.41], [-10.118, -1.43, 11.41], [-1.445, 1.43, 11.41], [-4.336, 1.43, 11.41], [-7.227, -1.43, 9.264], [-10.118, -1.43, 9.264], [-1.445, 1.43, 9.264], [-4.336, 1.43, 9.264], [-7.227, 1.43, 9.264], [-10.118, 1.43, 9.264], [-1.445, 4.292, 9.264], [-4.336, 4.292, 9.264], [-5.781, 0.0, 9.268], [-8.672, 0.0, 9.268], [0.0, 2.861, 9.268], [-2.891, 2.861, 9.268], [-5.781, 2.861, 9.268], [-8.672, 2.861, 9.268], [0.0, 0.0, 9.268], [-2.891, 0.0, 9.268], [-5.781, 2.861, 7.231], [-8.672, 2.861, 7.231], [0.0, 0.0, 7.231], [-2.891, 0.0, 7.231], [-5.781, 0.0, 7.231], [-8.672, 0.0, 7.231], [0.0, 2.861, 7.231], [-2.891, 2.861, 7.231], [-4.336, 4.292, 7.0], [-7.227, -1.43, 7.0], [-10.118, -1.43, 7.0], [-1.445, 1.43, 7.0], [-4.336, 1.43, 7.0], [-7.227, 1.43, 7.0], [-10.118, 1.43, 7.0], [-1.445, 4.292, 7.0]]}, "structure_after_dft": {"cell_A": [[0.0, 5.722, 0.0], [-11.563, -2.861, 0.0], [0.0, 0.0, 29.079]], "symbols": ["Mo", "Se", "Se", "Mo", "Se", "Se", "Mo", "Se", "Se", "Mo", "Se", "Se", "Mo", "Se", "Se", "Mo", "Se", "Se", "Mo", "Se", "Se", "Ti", "Ti", "Ti", "Ti", "Ti", "Ti", "Ti", "Ti", "N", "N", "N", "N", "N", "N", "N", "N", "Ti", "Ti", "Ti", "Ti", "Ti", "Ti", "Ti", "Ti", "N", "N", "N", "N", "N", "N", "N", "N", "Ti", "Ti", "Ti", "Ti", "Ti", "Ti", "Ti", "Ti", "N", "N", "N", "N", "N", "N", "N", "N", "Ti", "Ti", "Ti", "Ti", "Ti", "Ti", "Ti", "Ti", "N", "N", "N", "N", "N", "N", "N", "N", "Ti", "Ti", "Ti", "Ti", "Ti", "Ti", "Ti", "Ti", "N", "N", "N", "N", "N", "N", "N", "N"], "positions_A": [[-10.099, 0.967, 20.272], [-10.097, 2.886, 21.92], [-10.096, 2.869, 18.624], [-6.806, 0.971, 20.27], [-6.786, 2.884, 21.924], [-6.76, 2.872, 18.617], [-8.436, 3.844, 20.266], [-8.45, 5.738, 21.933], [-8.462, 5.743, 18.599], [-3.507, 0.979, 20.268], [-3.482, 2.88, 21.93], [-3.455, 2.878, 18.606], [-5.125, 3.838, 20.268], [-5.151, 5.742, 21.929], [-5.179, 5.739, 18.607], [-0.194, 0.983, 20.266], [-0.184, 2.876, 21.934], [-0.173, 2.882, 18.599], [-1.828, 3.831, 20.27], [-1.846, 5.745, 21.923], [-1.871, 5.733, 18.619], [0.007, -0.0, 15.655], [-2.872, -0.0, 15.674], [-5.763, 0.001, 15.696], [-8.665, 0.002, 15.705], [-0.006, 2.863, 15.706], [-2.908, 2.862, 15.697], [-5.801, 2.861, 15.676], [-8.681, 2.861, 15.656], [-10.118, -1.428, 15.778], [-1.444, 1.432, 15.778], [-4.335, 1.43, 15.78], [-7.228, 1.428, 15.778], [-10.118, 1.427, 15.777], [-1.444, 4.289, 15.778], [-4.337, 4.29, 15.78], [-7.229, -1.429, 15.779], [-10.118, 1.43, 13.627], [-1.445, 4.292, 13.627], [-4.336, 4.292, 13.627], [-7.227, -1.43, 13.627], [-10.118, -1.43, 13.627], [-1.445, 1.43, 13.627], [-4.336, 1.43, 13.627], [-7.227, 1.43, 13.627], [-8.672, 2.861, 13.607], [-11.563, -2.861, 13.607], [-2.891, 0.0, 13.607], [-5.781, 0.0, 13.607], [-8.672, 0.0, 13.607], [-11.563, 0.0, 13.607], [-2.891, 2.861, 13.607], [-5.781, 2.861, 13.607], [-8.672, 0.0, 11.458], [-11.563, 0.0, 11.458], [-2.891, 2.861, 11.458], [-5.781, 2.861, 11.458], [-8.672, 2.861, 11.458], [-11.563, 2.861, 11.458], [-2.891, 0.0, 11.458], [-5.781, 0.0, 11.458], [-7.227, 1.43, 11.467], [-10.118, 1.43, 11.467], [-1.445, 4.292, 11.467], [-4.336, 4.292, 11.467], [-7.227, -1.43, 11.467], [-10.118, -1.43, 11.467], [-1.445, 1.43, 11.467], [-4.336, 1.43, 11.467], [-7.227, -1.43, 9.317], [-10.118, -1.43, 9.317], [-1.445, 1.43, 9.317], [-4.336, 1.43, 9.317], [-7.227, 1.43, 9.317], [-10.118, 1.43, 9.317], [-1.445, 4.292, 9.317], [-4.336, 4.292, 9.317], [-5.781, 0.0, 9.33], [-8.672, 0.0, 9.33], [0.0, 2.861, 9.33], [-2.891, 2.861, 9.33], [-5.781, 2.861, 9.33], [-8.672, 2.861, 9.33], [0.0, 0.0, 9.33], [-2.891, 0.0, 9.33], [-5.781, 2.861, 7.296], [-8.672, 2.861, 7.296], [0.0, 0.0, 7.296], [-2.891, 0.0, 7.296], [-5.781, 0.0, 7.296], [-8.672, 0.0, 7.296], [0.0, 2.861, 7.296], [-2.891, 2.861, 7.296], [-4.336, 4.292, 7.092], [-7.227, -1.43, 7.092], [-10.118, -1.43, 7.092], [-1.445, 1.43, 7.092], [-4.336, 1.43, 7.092], [-7.227, 1.43, 7.092], [-10.118, 1.43, 7.092], [-1.445, 4.292, 7.092]]}}, {"contact_thickness": "6 planes", "contact_strains": [-0.0324, -0.0423], "area_A2": 66.16, "weight": 0.5, "values": {"electron_barrier_eV": 0.217, "hole_barrier_eV": 1.589, "work_function_of_slab_underside_eV": 2.834, "vacuum_level_change_on_adding_sheet_eV": 1.206, "rigid_work_of_separation_J_per_m2": 0.865, "spacing_between_outer_planes_A": 2.895}, "largest_force_eV_per_A": 0.013, "structure_from_learned_potential": {"cell_A": [[0.0, 5.722, 0.0], [-11.563, -2.861, 0.0], [0.0, 0.0, 31.243]], "symbols": ["Mo", "Se", "Se", "Mo", "Se", "Se", "Mo", "Se", "Se", "Mo", "Se", "Se", "Mo", "Se", "Se", "Mo", "Se", "Se", "Mo", "Se", "Se", "Ti", "Ti", "Ti", "Ti", "Ti", "Ti", "Ti", "Ti", "N", "N", "N", "N", "N", "N", "N", "N", "Ti", "Ti", "Ti", "Ti", "Ti", "Ti", "Ti", "Ti", "N", "N", "N", "N", "N", "N", "N", "N", "Ti", "Ti", "Ti", "Ti", "Ti", "Ti", "Ti", "Ti", "N", "N", "N", "N", "N", "N", "N", "N", "Ti", "Ti", "Ti", "Ti", "Ti", "Ti", "Ti", "Ti", "N", "N", "N", "N", "N", "N", "N", "N", "Ti", "Ti", "Ti", "Ti", "Ti", "Ti", "Ti", "Ti", "N", "N", "N", "N", "N", "N", "N", "N", "Ti", "Ti", "Ti", "Ti", "Ti", "Ti", "Ti", "Ti", "N", "N", "N", "N", "N", "N", "N", "N"], "positions_A": [[-10.105, 0.943, 22.579], [-10.104, 2.854, 24.235], [-10.103, 2.845, 20.95], [-6.807, 0.944, 22.574], [-6.797, 2.854, 24.233], [-6.787, 2.847, 20.94], [-8.45, 3.811, 22.577], [-8.453, 5.714, 24.242], [-8.463, 5.716, 20.924], [-3.504, 0.948, 22.573], [-3.495, 2.853, 24.236], [-3.476, 2.852, 20.927], [-5.142, 3.809, 22.572], [-5.152, 5.714, 24.235], [-5.169, 5.713, 20.928], [-0.196, 0.95, 22.578], [-0.194, 2.853, 24.243], [-0.184, 2.855, 20.924], [-1.84, 3.805, 22.576], [-1.85, 5.715, 24.234], [-1.856, 5.708, 20.942], [0.003, -0.001, 17.776], [-2.881, -0.001, 17.784], [-5.771, -0.0, 17.801], [-8.667, -0.0, 17.812], [-0.003, 2.861, 17.813], [-2.9, 2.86, 17.802], [-5.791, 2.86, 17.786], [-8.676, 2.86, 17.776], [-10.116, -1.427, 17.925], [-1.444, 1.434, 17.924], [-4.335, 1.431, 17.922], [-7.226, 1.428, 17.923], [-10.116, 1.427, 17.924], [-1.444, 4.289, 17.924], [-4.335, 4.292, 17.922], [-7.226, -1.428, 17.924], [-10.118, 1.43, 15.711], [-1.445, 4.292, 15.711], [-4.336, 4.292, 15.711], [-7.227, -1.43, 15.711], [-10.118, -1.43, 15.711], [-1.445, 1.43, 15.711], [-4.336, 1.43, 15.711], [-7.227, 1.43, 15.711], [-8.672, 2.861, 15.743], [-11.563, -2.861, 15.743], [-2.891, 0.0, 15.743], [-5.781, 0.0, 15.743], [-8.672, 0.0, 15.743], [-11.563, 0.0, 15.743], [-2.891, 2.861, 15.743], [-5.781, 2.861, 15.743], [-8.672, 0.0, 13.627], [-11.563, 0.0, 13.627], [-2.891, 2.861, 13.627], [-5.781, 2.861, 13.627], [-8.672, 2.861, 13.627], [-11.563, 2.861, 13.627], [-2.891, 0.0, 13.627], [-5.781, 0.0, 13.627], [-7.227, 1.43, 13.537], [-10.118, 1.43, 13.537], [-1.445, 4.292, 13.537], [-4.336, 4.292, 13.537], [-7.227, -1.43, 13.537], [-10.118, -1.43, 13.537], [-1.445, 1.43, 13.537], [-4.336, 1.43, 13.537], [-7.227, -1.43, 11.368], [-10.118, -1.43, 11.368], [-1.445, 1.43, 11.368], [-4.336, 1.43, 11.368], [-7.227, 1.43, 11.368], [-10.118, 1.43, 11.368], [-1.445, 4.292, 11.368], [-4.336, 4.292, 11.368], [-5.781, 0.0, 11.443], [-8.672, 0.0, 11.443], [0.0, 2.861, 11.443], [-2.891, 2.861, 11.443], [-5.781, 2.861, 11.443], [-8.672, 2.861, 11.443], [0.0, 0.0, 11.443], [-2.891, 0.0, 11.443], [-5.781, 2.861, 9.28], [-8.672, 2.861, 9.28], [0.0, 0.0, 9.28], [-2.891, 0.0, 9.28], [-5.781, 0.0, 9.28], [-8.672, 0.0, 9.28], [0.0, 2.861, 9.28], [-2.891, 2.861, 9.28], [-4.336, 4.292, 9.249], [-7.227, -1.43, 9.249], [-10.118, -1.43, 9.249], [-1.445, 1.43, 9.249], [-4.336, 1.43, 9.249], [-7.227, 1.43, 9.249], [-10.118, 1.43, 9.249], [-1.445, 4.292, 9.249], [-4.336, 1.43, 7.229], [-7.227, 1.43, 7.229], [-10.118, 1.43, 7.229], [-1.445, 4.292, 7.229], [-4.336, 4.292, 7.229], [-7.227, -1.43, 7.229], [-10.118, -1.43, 7.229], [-1.445, 1.43, 7.229], [-2.891, 2.861, 7.0], [-5.781, 2.861, 7.0], [-8.672, 2.861, 7.0], [0.0, 0.0, 7.0], [-2.891, 0.0, 7.0], [-5.781, 0.0, 7.0], [-8.672, 0.0, 7.0], [0.0, 2.861, 7.0]]}, "structure_after_dft": {"cell_A": [[0.0, 5.722, 0.0], [-11.563, -2.861, 0.0], [0.0, 0.0, 31.243]], "symbols": ["Mo", "Se", "Se", "Mo", "Se", "Se", "Mo", "Se", "Se", "Mo", "Se", "Se", "Mo", "Se", "Se", "Mo", "Se", "Se", "Mo", "Se", "Se", "Ti", "Ti", "Ti", "Ti", "Ti", "Ti", "Ti", "Ti", "N", "N", "N", "N", "N", "N", "N", "N", "Ti", "Ti", "Ti", "Ti", "Ti", "Ti", "Ti", "Ti", "N", "N", "N", "N", "N", "N", "N", "N", "Ti", "Ti", "Ti", "Ti", "Ti", "Ti", "Ti", "Ti", "N", "N", "N", "N", "N", "N", "N", "N", "Ti", "Ti", "Ti", "Ti", "Ti", "Ti", "Ti", "Ti", "N", "N", "N", "N", "N", "N", "N", "N", "Ti", "Ti", "Ti", "Ti", "Ti", "Ti", "Ti", "Ti", "N", "N", "N", "N", "N", "N", "N", "N", "Ti", "Ti", "Ti", "Ti", "Ti", "Ti", "Ti", "Ti", "N", "N", "N", "N", "N", "N", "N", "N"], "positions_A": [[-10.098, 0.965, 22.404], [-10.097, 2.884, 24.053], [-10.095, 2.868, 20.755], [-6.804, 0.969, 22.403], [-6.786, 2.882, 24.057], [-6.762, 2.871, 20.749], [-8.437, 3.844, 22.4], [-8.449, 5.737, 24.067], [-8.46, 5.743, 20.732], [-3.505, 0.977, 22.402], [-3.482, 2.879, 24.063], [-3.458, 2.878, 20.739], [-5.127, 3.838, 22.402], [-5.15, 5.741, 24.063], [-5.175, 5.738, 20.739], [-0.193, 0.982, 22.4], [-0.184, 2.876, 24.067], [-0.174, 2.882, 20.732], [-1.828, 3.83, 22.403], [-1.845, 5.744, 24.057], [-1.868, 5.732, 20.75], [0.006, -0.002, 17.77], [-2.875, -0.001, 17.786], [-5.766, 0.0, 17.805], [-8.666, 0.002, 17.814], [-0.006, 2.863, 17.815], [-2.906, 2.861, 17.806], [-5.798, 2.86, 17.788], [-8.68, 2.86, 17.771], [-10.118, -1.428, 17.898], [-1.444, 1.432, 17.899], [-4.335, 1.43, 17.901], [-7.227, 1.427, 17.9], [-10.118, 1.426, 17.899], [-1.445, 4.288, 17.9], [-4.337, 4.29, 17.901], [-7.229, -1.429, 17.899], [-10.118, 1.43, 15.72], [-1.445, 4.292, 15.72], [-4.336, 4.292, 15.72], [-7.227, -1.43, 15.72], [-10.118, -1.43, 15.72], [-1.445, 1.43, 15.72], [-4.336, 1.43, 15.72], [-7.227, 1.43, 15.72], [-8.672, 2.861, 15.759], [-11.563, -2.861, 15.759], [-2.891, 0.0, 15.759], [-5.781, 0.0, 15.759], [-8.672, 0.0, 15.759], [-11.563, 0.0, 15.759], [-2.891, 2.861, 15.759], [-5.781, 2.861, 15.759], [-8.672, 0.0, 13.644], [-11.563, 0.0, 13.644], [-2.891, 2.861, 13.644], [-5.781, 2.861, 13.644], [-8.672, 2.861, 13.644], [-11.563, 2.861, 13.644], [-2.891, 0.0, 13.644], [-5.781, 0.0, 13.644], [-7.227, 1.43, 13.567], [-10.118, 1.43, 13.567], [-1.445, 4.292, 13.567], [-4.336, 4.292, 13.567], [-7.227, -1.43, 13.567], [-10.118, -1.43, 13.567], [-1.445, 1.43, 13.567], [-4.336, 1.43, 13.567], [-7.227, -1.43, 11.408], [-10.118, -1.43, 11.408], [-1.445, 1.43, 11.408], [-4.336, 1.43, 11.408], [-7.227, 1.43, 11.408], [-10.118, 1.43, 11.408], [-1.445, 4.292, 11.408], [-4.336, 4.292, 11.408], [-5.781, 0.0, 11.484], [-8.672, 0.0, 11.484], [0.0, 2.861, 11.484], [-2.891, 2.861, 11.484], [-5.781, 2.861, 11.484], [-8.672, 2.861, 11.484], [0.0, 0.0, 11.484], [-2.891, 0.0, 11.484], [-5.781, 2.861, 9.345], [-8.672, 2.861, 9.345], [0.0, 0.0, 9.345], [-2.891, 0.0, 9.345], [-5.781, 0.0, 9.345], [-8.672, 0.0, 9.345], [0.0, 2.861, 9.345], [-2.891, 2.861, 9.345], [-4.336, 4.292, 9.295], [-7.227, -1.43, 9.295], [-10.118, -1.43, 9.295], [-1.445, 1.43, 9.295], [-4.336, 1.43, 9.295], [-7.227, 1.43, 9.295], [-10.118, 1.43, 9.295], [-1.445, 4.292, 9.295], [-4.336, 1.43, 7.296], [-7.227, 1.43, 7.296], [-10.118, 1.43, 7.296], [-1.445, 4.292, 7.296], [-4.336, 4.292, 7.296], [-7.227, -1.43, 7.296], [-10.118, -1.43, 7.296], [-1.445, 1.43, 7.296], [-2.891, 2.861, 7.086], [-5.781, 2.861, 7.086], [-8.672, 2.861, 7.086], [0.0, 0.0, 7.086], [-2.891, 0.0, 7.086], [-5.781, 0.0, 7.086], [-8.672, 0.0, 7.086], [0.0, 2.861, 7.086]]}}], "notes_on_the_results": {"notes": ["in the slab's own method the sheet's conduction edge lies at +0.02 eV from the Fermi level, so with 0.1 eV of smearing electrons enter that band and hold the Fermi level there; the electron barrier uses HSE06's edge with its spin–orbit shift, which lies at +0.20 eV from that one", "some of the sheet's atoms lie about a bond's length from the contact's, so mixed states may lie in its gap"]}, "run_times": ["starting structure from the learned potential PET-MAD, 2 runs (101 to 117 atoms): 70 s each on 16 vCPUs (AMD EPYC).", "r²SCAN+rVV10 relaxation in our DFT code, 2 runs (101 to 117 atoms): 185 to 208 s each on 60 vCPUs (AMD EPYC).", "r²SCAN+rVV10 single point in our DFT code, 2 runs (101 to 117 atoms): 143 to 213 s each on 60 vCPUs (AMD EPYC).", "r²SCAN+rVV10 single points on the whole and its two parts in our DFT code, 2 runs (101 to 117 atoms): 120 to 417 s each on 60 vCPUs (AMD EPYC, Intel Xeon)."]}